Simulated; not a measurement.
{"property": "binding of a point defect to a dislocation", "host": "AlAs", "host_structure": "zinc-blende", "dislocation": "30° Shockley partial", "burgers_vector": "1/6⟨112⟩, 2.32 Å long", "line": "⟨110⟩", "glide_plane": "{111}", "core": "As core", "form": "glide set, with its core atoms paired along the line", "defect": "As in place of Al", "series": ["Substitutes for Al, and its vacancy, at the 30° Shockley partial (As core) in AlAs, by defect", "As in place of Al at the dislocations of AlAs, by dislocation"], "definition": "The defect's energy in the perfect crystal less that at its best place found at the core, each over the same cell without it, so that a positive value means attraction. The defect is defined by the atoms added and removed, and may take any shape. The main value has the Fermi level at the middle of each method's own gap, and on each side the charge that HSE06 makes stable there, among those found. The cores' own bands keep their filling.", "cell": "A periodic cell of 576 atoms, 16.1 Å long along the line, has two straight dislocations of opposite sign, joined by a ribbon of intrinsic stacking fault. Each lies 19 Å from the nearest other, and the cell was strained to cancel its mean stress, except along the line. The two cores are chemically unlike, and can carry opposite charges, which shifts each one's electrostatic potential. One dislocation takes the defect.", "method": "Plane-wave PAW DFT in our DFT code, at 0 K, with no vibrations or spin–orbit coupling. Every run has a cutoff of 330 eV (the middle of its fade, and below the program's default for many elements), with our DFT code's larger frozen core for As, and Gaussian smearing of 0.01 eV. r²SCAN relaxed the structures, at its own lattice. The values in HSE06 and a dielectric-dependent r²SCAN hybrid (12.1% exact exchange, which is 1/ε∞ in r²SCAN) are single points on those. Each supercell's energy follows our DFT code's search for lower electronic states, magnetic ones included. The reference is a perfect supercell of 576 atoms with the same length along the line. Forces are under 0.02 eV/Å, at the k-point (¼, ¼, ¼). Charged cells have Kumagai and Oba's correction, with r²SCAN's static permittivity (a mean of 10.3), and the two cells are aligned by the potential at the atoms farthest from the cores. A charge counts only where our own test finds its carriers bound to the defect, and not spread through the cell or along a core. A carrier that only a hybrid's own relaxation would trap is missed.", "search": "At the core the learned potential PET-MAD made 67 relaxations, from unlike sites and from random leaps. At each charge of the main search another learned potential relaxed 47 starts. DFT relaxed 36 structures: the lowest of those and some sites picked for their strain or bonding, and at other charges its own lowest and some with a bond opened, and some for their likeness to the crystal's best. The perfect crystal was searched likewise, with 17 in DFT.", "known_errors": "This kind of calculation missed its small check against measurements. In Si, r²SCAN binds neutral O 44% and neutral B 90% more strongly than measured, and neutral Au 53% more weakly, though measurements average over sites. A weaker check of sites, mostly against images of nitride alloys, passed with 9 of 10: in eight cases in GaN, AlN and diamond (four from one experiment) r²SCAN puts the solute on the observed side of the core, as its size alone would, and in GaN it picks the dislocation that gathers more Al, but not the one that gathers more Mg. Binding energies in other hosts, and the charge levels, are unchecked. In 15 repeats, a cell with 1.8 times the atoms changed r²SCAN's binding by 0.025 eV (3%) on average, and by up to 0.08 eV (20%) for a charged dopant in GaAs. In 5, a longer line changed it by 0.016 eV (1%) on average. In 29 random cases, two searches from different seeds, one twice as wide and neither with exchanges of atoms, gave main values within 0.05 eV in 25. For a vacancy and an interstitial in SiC they differed by 0.6 and 0.7 eV (19 and 66%). In 6 cases the energy at some charge differed by over 0.1 eV, so the other charges and the levels are less sure. On 67 bindings in 14 semiconductors, r²SCAN in VASP differed by 0.024 eV (2%) on average, and at most by 0.18 eV (43%), for Cu in InP. That leaves out five in which VASP ended in another spin state, and those in which it gave no value. In 58 tests of r²SCAN, PBEsol and RPBE on small cells, these settings gave forces within 0.5% of those at 600 eV with the default cores.", "charge": {"at_the_core": 0, "in_the_perfect_crystal": 1}, "binding_energy_eV": {"r²SCAN": 0.82, "HSE06": 0.74, "dielectric-dependent r²SCAN hybrid": 0.79}, "by_charge": {"+2": {"r²SCAN at the core": "leaves holes in a band", "r²SCAN in the perfect crystal": "4 As at 2.49 Å, 0.0 μB"}, "+1": {"r²SCAN at the core": "4 As at 2.45–2.61 Å, 1.0 μB", "r²SCAN in the perfect crystal": "4 As at 2.55–2.56 Å, 1.0 μB"}, "0": {"r²SCAN at the core": "4 As at 2.55–2.66 Å, 0.0 μB", "r²SCAN in the perfect crystal": "4 As at 2.61 Å, 0.0 μB", "binding_eV": {"r²SCAN": 0.78, "HSE06": 0.82}}, "−1": {"r²SCAN at the core": "4 As at 2.56–2.70 Å, 1.0 μB", "r²SCAN in the perfect crystal": "3 As at 2.53–2.54 Å, 1.0 μB, and metastable, as freeing carriers to a band gains 0.19 eV"}, "−2": {"r²SCAN at the core": "4 As at 2.54–2.76 Å, 0.0 μB", "r²SCAN in the perfect crystal": "4 As at 2.57–3.19 Å, 0.0 μB, and metastable, as freeing carriers to a band gains 0.37 eV"}, "−3": {"r²SCAN at the core": "4 As at 2.51–2.86 Å, 1.0 μB, but not stable while the clean core is neutral, so the core itself may hold these carriers", "r²SCAN in the perfect crystal": "not calculated"}}, "charge_levels": {"about": "Transitions between the charges that count, in eV above the perfect crystal's valence edge, so with no shallow, hydrogen-like ones. HSE06 has only the charges that r²SCAN makes stable in or near its gap, at the core or in the crystal. The core's are given only within the window in which the clean core stays neutral, as judged by the clean array's bands and by opening a bond to trap two carriers.", "r²SCAN": {"crystal's_gap": 1.81, "in_the_perfect_crystal": {"+2/+1": 0.39, "+1/0": 0.87}, "window": [0.69, 1.05], "at_the_core": {"0/−2": 1.02}, "binding_eV_with_the_Fermi_level_at_the_window's_ends": [0.61]}, "HSE06": {"crystal's_gap": 2.09, "in_the_perfect_crystal": {"+2/+1": 0.69, "+1/0": 1.13}, "window": [0.68, 1.34], "at_the_core": {"0/−2": 1.3}, "binding_eV_with_the_Fermi_level_at_the_window's_ends": [0.36]}}, "by_place": {"about": "r²SCAN's binding at each unlike place that it relaxed, with the charge 0 there and in the perfect crystal. It leaves out 2 where the defect didn't hold that charge or the other dislocation changed, which may be lower.", "columns": ["x from the core's middle (Å)", "y", "the clean site's volume (% over the crystal's)", "nearest atoms", "binding (eV)"], "rows": [[-2.2, 0.0, 7.2, "4 As at 2.55–2.66 Å", 0.78], [1.7, -0.1, 7.8, "4 As at 2.54–2.69 Å", 0.78], [-2.5, 0.2, -0.1, "4 As at 2.48–2.77 Å", 0.5], [2.1, 0.2, -0.8, "4 As at 2.49–2.73 Å", 0.42], [5.6, 0.2, -1.6, "4 As at 2.47–2.65 Å", 0.24], [0.9, -6.7, -2.7, "4 As at 2.48–2.65 Å", 0.02], [-8.9, 10.0, 0.1, "4 As at 2.60–2.63 Å", 0.01, "between the dislocations"]]}, "structures_in_r²SCAN": {"about": "Of the main states. Atoms are given in Å from the guest, with z along the line, and at the core y normal to {111}. The crystal's nearest neighbours are 2.46 Å apart. A Löwdin charge depends on its basis, and suits only a comparison of the two places.", "clean_core": {"period_ang": 8.03, "in_8.03_ang_of_line": {"rings_of_3_4_5_or_7_atoms": {"5": 3}, "atoms_without_their_four_usual_neighbours": {"As bonded to 3 Al and 1 As": 2}}, "shortest_and_longest_bonds_ang": {"Al–As": [2.41, 2.55], "As–As": [2.53, 2.53]}, "least_and_greatest_bond_angle_deg": [91, 125]}, "at_the_core": {"ang_from_the_core's_middle": 2.2, "side": "level with its middle", "clean_site's_Voronoi_volume_percent_over_the_crystal's": 7.2, "clean_site's_neighbours": {"As": 4}, "electron's_potential_energy_at_the_clean_site_over_the_far_atoms'_eV": -0.46, "nearest_atoms": "4 As at 2.55–2.66 Å", "ang_off_its_site": 0.31, "host_atoms_that_moved_over_0.3_bonds": 0, "Lowdin_charge_e": 0.2, "moment_added_to_the_cell_muB": 0.0, "atoms": ["As 0.00 0.00 0.00", "As -1.38 -0.66 -2.03", "As 0.13 2.54 0.30", "As -1.44 -0.68 2.04", "As 1.98 -0.86 -1.55", "Al 1.96 -3.20 -0.67", "Al -1.49 -3.14 1.79", "Al -1.05 3.39 -1.73", "As -0.34 -3.98 -0.26", "Al -0.15 0.15 -4.04", "Al -0.31 0.17 4.06", "Al -1.48 -3.17 -2.22", "Al -3.67 0.19 -1.93", "Al 2.56 3.28 0.62", "Al -3.70 0.17 2.07", "Al -1.06 3.38 2.34", "Al 4.15 0.09 -1.03"]}, "in_the_perfect_crystal": {"nearest_atoms": "4 As at 2.55–2.56 Å", "ang_off_its_site": 0.0, "host_atoms_that_moved_over_0.3_bonds": 0, "Lowdin_charge_e": 0.25, "moment_added_to_the_cell_muB": 1.0, "guest's_Hirshfeld_moment_muB": 0.07, "charge_correction_eV": 0.07, "atoms": ["As 0.00 0.00 0.00", "As 0.00 2.55 0.00", "As -2.41 -0.85 0.00", "As 1.21 -0.85 2.09", "As 1.21 -0.85 -2.09", "Al -0.03 0.02 4.05", "Al -0.03 0.02 -4.05", "Al 1.16 -3.33 2.00", "Al -1.18 3.29 2.05", "Al -1.18 3.29 -2.05", "Al -2.32 -3.33 0.00", "Al 1.16 -3.33 -2.00", "Al 2.37 3.29 0.00", "Al -3.50 0.02 -2.05", "Al -3.50 0.02 2.05", "Al 3.53 0.02 2.00", "Al 3.53 0.02 -2.01"]}}, "run_times": ["r²SCAN relaxation of the host alone in the dipole's cell, with a search for lower electronic states, in our DFT code (576 atoms): 28 s on one H100.", "a search of a defect's sites and shapes, with the learned potential PET-MAD, 2 runs (576 atoms): 250 to 318 s each on 16 vCPUs (AMD EPYC).", "r²SCAN relaxation of the defect in the dipole's cell, with a search for lower electronic states, in our DFT code, 36 runs (576 atoms): 28 to 357 s each on one H100.", "relaxations with a learned potential, and not DFT, 10 runs (576 atoms): 2 to 19 s each on one shared H100.", "r²SCAN relaxation of the host after the guest has left, in the dipole's cell, with a search for lower electronic states, in our DFT code, 2 runs (576 atoms): 48 to 131 s each on one H100.", "HSE06 single point of the defect in the dipole's cell, with a search for lower electronic states, in our DFT code, 6 runs (576 atoms): 48 to 116 s each on one H100.", "HSE06 single point of the host alone in the dipole's cell, with a search for lower electronic states, in our DFT code (576 atoms): 48 s on one H100.", "r²SCAN relaxation of carriers that the clean core traps, in the dipole's cell, with a search for lower electronic states, in our DFT code, 2 runs (576 atoms): 32 to 42 s each on one H100.", "HSE06 single point of carriers that the clean core traps, in the dipole's cell, with a search for lower electronic states, in our DFT code (576 atoms): 60 s on one H100.", "dielectric-dependent r²SCAN hybrid single point of the defect in the dipole's cell, with a search for lower electronic states, in our DFT code (576 atoms): 74 s on one H100.", "dielectric-dependent r²SCAN hybrid single point of the host alone in the dipole's cell, with a search for lower electronic states, in our DFT code (576 atoms): 67 s on one H100.", "r²SCAN relaxation of the host alone in the perfect supercell, with a search for lower electronic states, in our DFT code (576 atoms): 24 s on one H100.", "r²SCAN relaxation of the defect in the perfect supercell, with a search for lower electronic states, in our DFT code, 17 runs (576 atoms): 26 to 76 s each on one H100.", "HSE06 single point of the defect in the perfect supercell, with a search for lower electronic states, in our DFT code, 4 runs (576 atoms): 47 to 53 s each on one H100.", "HSE06 single point of the host alone in the perfect supercell, with a search for lower electronic states, in our DFT code (576 atoms): 50 s on one H100.", "dielectric-dependent r²SCAN hybrid single point of the defect in the perfect supercell, with a search for lower electronic states, in our DFT code (576 atoms): 73 s on one H100.", "dielectric-dependent r²SCAN hybrid single point of the host alone in the perfect supercell, with a search for lower electronic states, in our DFT code (576 atoms): 72 s on one H100."]}